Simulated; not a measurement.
{"formula": "RbAg2AsS4", "space_group": "I222", "property": "spin–orbit splittings at the band edges", "method": {"name": "r²SCAN with spin–orbit coupling", "program": "dft", "known_error": "In our tests on 11 semiconductors with no atom heavier than tellurium, r²SCAN's split-off energies were typically 5% under the measured ones (in Carrier and Wei, arXiv:cond-mat/0403409), while its gaps are usually too narrow, and its spin splittings have had only one test against measurement (Sakano et al., arXiv:1205.3005)."}, "notes": ["The bands, and so the gap, were made self-consistent with spin–orbit coupling, with no atom moved.", "Coordinates of k are in the reciprocal axes of the conventional cell.", "The remaining notes are on the crystal's structure and ground state.", "r²SCAN+rVV10 puts Cu's and Ag's filled d levels too high, so such a compound's gap is typically 0.6 to 1.1 eV too narrow, and can close."], "structure": {"cell": {"a": 6.648, "b": 7.01, "c": 8.249}, "sites": [["Rb", "2a", 0, 0, 0], ["Ag", "4j", 0, 0.5, 0.197], ["As", "2c", 0, 0, 0.5], ["S", "8k", 0.1875, 0.1844, 0.3497]], "relaxed_in": "r²SCAN+rVV10", "starting_structure": "a calculated one from the Alexandria database"}, "values": {"r²SCAN_gap_without_the_coupling_eV": 0.96, "r²SCAN_gap_with_the_coupling_eV": 0.96, "valence_top_at": "zone-boundary point k = (0, 0, 1)", "conduction_bottom_at": "Γ", "valence_spin_splitting_meV": 0, "valence_spin_splitting_coefficient_α_eV_Å": "under 0.05", "conduction_spin_splitting_meV": 0, "conduction_spin_splitting_coefficient_α_eV_Å": "under 0.05"}, "ground_state": {"method": "r²SCAN+rVV10", "program": "dft", "energy_above_hull_meV_per_atom": 0, "magnetic_order": "none"}, "notes_on_the_results": {"notes": ["Without the coupling, neither edge is a threefold level that lies clear of the other bands, so no split-off energy is given.", "Spins at the valence edge: the band's two branches lie within 1 meV of each other. Near the zone-boundary point k = (0, 0, 1) they have no splitting that is linear in k, or one with a coefficient under 0.05 eV Å. The fit gives about 0.049, which is too small to be resolved here.", "Spins at the conduction edge: the band's two branches lie within 1 meV of each other. Near Γ they have no splitting that is linear in k, or one with a coefficient under 0.05 eV Å. The fit gives about 0.030, which is too small to be resolved here."]}, "run_times": {"this_property": ["r²SCAN single point, 2 runs (8 atoms): 10 s (4×4×4 k-mesh) and 19 s (192 k-points) on 4 vCPUs (Intel Xeon).", "r²SCAN single point with band energies (8 atoms, 5×5×5 k-mesh, bands at 153 k-points): 13 s on 16 vCPUs (Intel Xeon).", "r²SCAN single point with band energies (8 atoms, 5×5×5 k-mesh, bands at 17 k-points): 16 s on 4 vCPUs (Intel Xeon).", "r²SCAN+SOC single point with band energies (8 atoms, 96 k-points, with a search for the band edges over many further k-points): 28 s on 16 vCPUs (Intel Xeon).", "Together these used 14 vCPU-minutes."]}}